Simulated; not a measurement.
{"material": "amorphous Mg₀.₇Si₀.₃O₀.₉₅N₀.₂₄ on GaN", "family": "amorphous insulators on GaN and silicon carbide", "design": {"channel": "GaN", "host": "Mg", "guest": "Si", "share": 0.3, "nitrogen": 0.2}, "what": "one periodic stack of amorphous Mg₀.₇Si₀.₃O₀.₉₅N₀.₂₄ and GaN(0001), with two interfaces", "formula": "Ga120Mg44H18N136O67Si19", "method": "Quenched from the melt with the learned potential PET-MAD, and partly relaxed in r²SCAN with the channel's inner planes held. The barriers use this stack's line-up, HSE06 edges for the channel, and dielectric-dependent PBE0 edges for the vibrating glass. The channel is two mirrored halves, whose backs are capped with hydrogen and face each other across a gap.", "check_against_measurements": {"summary": "Barriers for holes were compared with 18 photoemission values from three groups, mostly of simple oxides on GaN. A change of insulator within one group's values was 0.63 eV off, against 1.03 eV for predicting no change, but among the metal oxides alone it was hardly better than predicting no change. Barriers for electrons failed the same check (1.6 eV off, no better than no change), and oxynitrides, the interface's own dipole and the other properties are unchecked.", "properties": {"barrier for holes": {"bar": "missed, with an error in a change of 0.63 eV, where 0.5 was allowed and predicting no change gives 1.03", "least_change_taken_as_resolved": "0.65 eV"}}, "failed": {"barrier for electrons": "an error in a change of 1.63 eV, against a bar of 0.50 and 1.60 for predicting no change"}}, "known_limit": "Against 12 measured cases on GaN and SiC, ten of this method's conduction edges were within about 0.8 eV, as often high as low. MgO's was about 3 eV too low, and that of an oxide of Al and Ti 1.5 eV too high. So a change in the barrier for electrons between insulators was no better than predicting none.", "caveats": ["By our own rule, a cell is partly crystallised if its cations' strongest Bragg peak is over half a perfect crystal's. Glassy ones have 0.15 to 0.4 of it, and some lie between.", "The hybrid's gaps of these glasses can miss those of real films by about 2 eV either way. Silica's is 9.9 eV against a measured 8.9 (Afanas'ev and Stesmans, 2000), and MgO's barriers on GaN are 2.3 eV for holes and 0.1 for electrons, against a measured 1.2 and 2.8 (Supardan and colleagues, 2019)."], "why_null": "On GaN, this method put the conduction edge about 3 eV too low for MgO, and 1.5 eV too high for an oxide of Al and Ti, so it gives no barrier for electrons for insulators like those.", "against_photoemission": "This very pair wasn't compared. In the check's MgO on GaN, the insulator's conduction edge over the channel's valence edge is 2.91 eV below one group's measured value, and the barrier for holes is 1.12 eV above one group's measured value. Nitrogen moves the valence edge, and this design may miss by another amount.", "quench_ps": 13.8, "partly_crystallised": false, "strongest_bragg_peak_of_the_cations": 0.227, "barriers_ev": {"electrons": null, "holes": 0.782}, "r2scan_gap_at_one_k_point_ev": 1.536, "largest_force_left_ev_angstrom": 0.053, "structure_from_learned_potential": {"lattice_angstrom": [[9.567, 5.524, 0.0], [-9.567, 5.524, 0.0], [0.0, 0.0, 48.377]], "sites_fractional": [["Ga", 0.0048, 0.5022, 0.5784], ["Ga", 0.1703, 0.8356, 0.584], ["Ga", 0.0092, 0.0058, 0.5792], ["Ga", 0.1703, 0.3339, 0.5776], ["Ga", 0.3384, 0.672, 0.579], ["Ga", 0.3394, 0.1711, 0.5792], ["Ga", 0.5071, 0.5057, 0.579], ["Ga", 0.6736, 0.8338, 0.5806], ["Ga", 0.5046, 0.0065, 0.5794], ["Ga", 0.6754, 0.3373, 0.577], ["Ga", 0.838, 0.6655, 0.5804], ["Ga", 0.8379, 0.1692, 0.5846], ["N", 0.1721, 0.6718, 0.5667], ["N", 0.3361, 0.0017, 0.5669], ["N", 0.1721, 0.1696, 0.5655], ["N", 0.3367, 0.5028, 0.5667], ["N", 0.5076, 0.8386, 0.5674], ["N", 0.5069, 0.3375, 0.5662], ["N", 0.6734, 0.6706, 0.5663], ["N", 0.8394, 0.0051, 0.5688], ["N", 0.6755, 0.1687, 0.5674], ["N", 0.8387, 0.5026, 0.5645], ["N", 0.0047, 0.8367, 0.5677], ["N", 0.0011, 0.3299, 0.5672], ["Ga", 0.1673, 0.6682, 0.5265], ["Ga", 0.3327, 0.9992, 0.5267], ["Ga", 0.1672, 0.1665, 0.5255], ["Ga", 0.3339, 0.5006, 0.526], ["Ga", 0.5012, 0.8341, 0.5265], ["Ga", 0.5006, 0.3337, 0.5259], ["Ga", 0.6682, 0.6675, 0.5262], ["Ga", 0.8341, 0.0013, 0.5272], ["Ga", 0.6685, 0.1665, 0.5265], ["Ga", 0.8341, 0.501, 0.5252], ["Ga", 0.0011, 0.8333, 0.527], ["Ga", 0.9989, 0.3321, 0.5265], ["N", 0.0, 0.5, 0.5131], ["N", 0.1667, 0.8333, 0.5131], ["N", 0.0, 0.0, 0.5131], ["N", 0.1667, 0.3333, 0.5131], ["N", 0.3333, 0.6667, 0.5131], ["N", 0.3333, 0.1667, 0.5131], ["N", 0.5, 0.5, 0.5131], ["N", 0.6667, 0.8333, 0.5131], ["N", 0.5, 0.0, 0.5131], ["N", 0.6667, 0.3333, 0.5131], ["N", 0.8333, 0.6667, 0.5131], ["N", 0.8333, 0.1667, 0.5131], ["Ga", 0.0, 0.5, 0.4726], ["Ga", 0.1667, 0.8333, 0.4726], ["Ga", 0.0, 0.0, 0.4726], ["Ga", 0.1667, 0.3333, 0.4726], ["Ga", 0.3333, 0.6667, 0.4726], ["Ga", 0.3333, 0.1667, 0.4726], ["Ga", 0.5, 0.5, 0.4726], ["Ga", 0.6667, 0.8333, 0.4726], ["Ga", 0.5, 0.0, 0.4726], ["Ga", 0.6667, 0.3333, 0.4726], ["Ga", 0.8333, 0.6667, 0.4726], ["Ga", 0.8333, 0.1667, 0.4726], ["N", 0.1667, 0.6667, 0.4594], ["N", 0.3333, 1.0, 0.4594], ["N", 0.1667, 0.1667, 0.4594], ["N", 0.3333, 0.5, 0.4594], ["N", 0.5, 0.8333, 0.4594], ["N", 0.5, 0.3333, 0.4594], ["N", 0.6667, 0.6667, 0.4594], ["N", 0.8333, 1.0, 0.4594], ["N", 0.6667, 0.1667, 0.4594], ["N", 0.8333, 0.5, 0.4594], ["N", 0.0, 0.8333, 0.4594], ["N", 1.0, 0.3333, 0.4594], ["Ga", 0.1667, 0.6667, 0.4189], ["Ga", 0.3333, 1.0, 0.4189], ["Ga", 0.1667, 0.1667, 0.4189], ["Ga", 0.3333, 0.5, 0.4189], ["Ga", 0.5, 0.8333, 0.4189], ["Ga", 0.5, 0.3333, 0.4189], ["Ga", 0.6667, 0.6667, 0.4189], ["Ga", 0.8333, 1.0, 0.4189], ["Ga", 0.6667, 0.1667, 0.4189], ["Ga", 0.8333, 0.5, 0.4189], ["Ga", 0.0, 0.8333, 0.4189], ["Ga", 1.0, 0.3333, 0.4189], ["N", 0.0, 0.5, 0.4057], ["N", 0.1667, 0.8333, 0.4057], ["N", 0.0, 0.0, 0.4057], ["N", 0.1667, 0.3333, 0.4057], ["N", 0.3333, 0.6667, 0.4057], ["N", 0.3333, 0.1667, 0.4057], ["N", 0.5, 0.5, 0.4057], ["N", 0.6667, 0.8333, 0.4057], ["N", 0.5, 0.0, 0.4057], ["N", 0.6667, 0.3333, 0.4057], ["N", 0.8333, 0.6667, 0.4057], ["N", 0.8333, 0.1667, 0.4057], ["Ga", 0.0, 0.5, 0.3652], ["Ga", 0.1667, 0.8333, 0.3652], ["Ga", 0.0, 0.0, 0.3652], ["Ga", 0.1667, 0.3333, 0.3652], ["Ga", 0.3333, 0.6667, 0.3652], ["Ga", 0.3333, 0.1667, 0.3652], ["Ga", 0.5, 0.5, 0.3652], ["Ga", 0.6667, 0.8333, 0.3652], ["Ga", 0.5, 0.0, 0.3652], ["Ga", 0.6667, 0.3333, 0.3652], ["Ga", 0.8333, 0.6667, 0.3652], ["Ga", 0.8333, 0.1667, 0.3652], ["N", 0.1667, 0.6667, 0.352], ["N", 0.3333, 1.0, 0.352], ["N", 0.1667, 0.1667, 0.352], ["N", 0.3333, 0.5, 0.352], ["N", 0.5, 0.8333, 0.352], ["N", 0.5, 0.3333, 0.352], ["N", 0.6667, 0.6667, 0.352], ["N", 0.8333, 1.0, 0.352], ["N", 0.6667, 0.1667, 0.352], ["N", 0.8333, 0.5, 0.352], ["N", 0.0, 0.8333, 0.352], ["N", 1.0, 0.3333, 0.352], ["H", 0.3333, 1.0, 0.3309], ["H", 0.1667, 0.1667, 0.3309], ["H", 0.3333, 0.5, 0.3309], ["H", 0.5, 0.8333, 0.3309], ["H", 0.6667, 0.6667, 0.3309], ["H", 0.6667, 0.1667, 0.3309], ["H", 0.8333, 0.5, 0.3309], ["H", 0.0, 0.8333, 0.3309], ["H", 1.0, 0.3333, 0.3309], ["Ga", 0.9981, 0.4982, 0.9998], ["Ga", 0.1628, 0.8394, 0.0014], ["Ga", 0.9975, 0.0011, 0.9981], ["Ga", 0.1628, 0.3348, 0.9975], ["Ga", 0.336, 0.6707, 0.9986], ["Ga", 0.3289, 0.1685, 0.003], ["Ga", 0.4975, 0.4974, 0.0014], ["Ga", 0.6704, 0.8368, 0.9973], ["Ga", 0.5003, 0.0028, 0.0077], ["Ga", 0.6641, 0.3326, 0.0003], ["Ga", 0.8304, 0.6635, 0.9964], ["Ga", 0.8325, 0.1661, 0.9998], ["N", 0.1682, 0.6713, 0.0115], ["N", 0.3318, 0.0005, 0.0147], ["N", 0.1627, 0.1703, 0.0136], ["N", 0.3315, 0.5036, 0.0126], ["N", 0.5021, 0.835, 0.0123], ["N", 0.4977, 0.332, 0.0146], ["N", 0.6659, 0.6682, 0.012], ["N", 0.8313, 0.9982, 0.0131], ["N", 0.6667, 0.1678, 0.0143], ["N", 0.8326, 0.5003, 0.0129], ["N", 0.9937, 0.8303, 0.013], ["N", 0.9987, 0.3344, 0.0134], ["Ga", 0.1667, 0.6668, 0.0531], ["Ga", 0.3316, 0.9999, 0.0553], ["Ga", 0.1646, 0.1673, 0.0535], ["Ga", 0.3323, 0.4994, 0.0531], ["Ga", 0.5009, 0.8312, 0.054], ["Ga", 0.5003, 0.3336, 0.0544], ["Ga", 0.6678, 0.6675, 0.0527], ["Ga", 0.8334, 0.9994, 0.0531], ["Ga", 0.6693, 0.1691, 0.0547], ["Ga", 0.8338, 0.5013, 0.0531], ["Ga", 0.9976, 0.8326, 0.0532], ["Ga", 0.0006, 0.3336, 0.0533], ["N", 0.0, 0.5, 0.0669], ["N", 0.1667, 0.8333, 0.0669], ["N", 0.0, 0.0, 0.0669], ["N", 0.1667, 0.3333, 0.0669], ["N", 0.3333, 0.6667, 0.0669], ["N", 0.3333, 0.1667, 0.0669], ["N", 0.5, 0.5, 0.0669], ["N", 0.6667, 0.8333, 0.0669], ["N", 0.5, 0.0, 0.0669], ["N", 0.6667, 0.3333, 0.0669], ["N", 0.8333, 0.6667, 0.0669], ["N", 0.8333, 0.1667, 0.0669], ["Ga", 0.0, 0.5, 0.1074], ["Ga", 0.1667, 0.8333, 0.1074], ["Ga", 0.0, 0.0, 0.1074], ["Ga", 0.1667, 0.3333, 0.1074], ["Ga", 0.3333, 0.6667, 0.1074], ["Ga", 0.3333, 0.1667, 0.1074], ["Ga", 0.5, 0.5, 0.1074], ["Ga", 0.6667, 0.8333, 0.1074], ["Ga", 0.5, 0.0, 0.1074], ["Ga", 0.6667, 0.3333, 0.1074], ["Ga", 0.8333, 0.6667, 0.1074], ["Ga", 0.8333, 0.1667, 0.1074], ["N", 0.1667, 0.6667, 0.1206], ["N", 0.3333, 1.0, 0.1206], ["N", 0.1667, 0.1667, 0.1206], ["N", 0.3333, 0.5, 0.1206], ["N", 0.5, 0.8333, 0.1206], ["N", 0.5, 0.3333, 0.1206], ["N", 0.6667, 0.6667, 0.1206], ["N", 0.8333, 1.0, 0.1206], ["N", 0.6667, 0.1667, 0.1206], ["N", 0.8333, 0.5, 0.1206], ["N", 0.0, 0.8333, 0.1206], ["N", 1.0, 0.3333, 0.1206], ["Ga", 0.1667, 0.6667, 0.1611], ["Ga", 0.3333, 1.0, 0.1611], ["Ga", 0.1667, 0.1667, 0.1611], ["Ga", 0.3333, 0.5, 0.1611], ["Ga", 0.5, 0.8333, 0.1611], ["Ga", 0.5, 0.3333, 0.1611], ["Ga", 0.6667, 0.6667, 0.1611], ["Ga", 0.8333, 1.0, 0.1611], ["Ga", 0.6667, 0.1667, 0.1611], ["Ga", 0.8333, 0.5, 0.1611], ["Ga", 0.0, 0.8333, 0.1611], ["Ga", 1.0, 0.3333, 0.1611], ["N", 0.0, 0.5, 0.1743], ["N", 0.1667, 0.8333, 0.1743], ["N", 0.0, 0.0, 0.1743], ["N", 0.1667, 0.3333, 0.1743], ["N", 0.3333, 0.6667, 0.1743], ["N", 0.3333, 0.1667, 0.1743], ["N", 0.5, 0.5, 0.1743], ["N", 0.6667, 0.8333, 0.1743], ["N", 0.5, 0.0, 0.1743], ["N", 0.6667, 0.3333, 0.1743], ["N", 0.8333, 0.6667, 0.1743], ["N", 0.8333, 0.1667, 0.1743], ["Ga", 0.0, 0.5, 0.2147], ["Ga", 0.1667, 0.8333, 0.2147], ["Ga", 0.0, 0.0, 0.2147], ["Ga", 0.1667, 0.3333, 0.2147], ["Ga", 0.3333, 0.6667, 0.2147], ["Ga", 0.3333, 0.1667, 0.2147], ["Ga", 0.5, 0.5, 0.2147], ["Ga", 0.6667, 0.8333, 0.2147], ["Ga", 0.5, 0.0, 0.2147], ["Ga", 0.6667, 0.3333, 0.2147], ["Ga", 0.8333, 0.6667, 0.2147], ["Ga", 0.8333, 0.1667, 0.2147], ["N", 0.1667, 0.6667, 0.228], ["N", 0.3333, 1.0, 0.228], ["N", 0.1667, 0.1667, 0.228], ["N", 0.3333, 0.5, 0.228], ["N", 0.5, 0.8333, 0.228], ["N", 0.5, 0.3333, 0.228], ["N", 0.6667, 0.6667, 0.228], ["N", 0.8333, 1.0, 0.228], ["N", 0.6667, 0.1667, 0.228], ["N", 0.8333, 0.5, 0.228], ["N", 0.0, 0.8333, 0.228], ["N", 1.0, 0.3333, 0.228], ["H", 0.3333, 1.0, 0.2491], ["H", 0.1667, 0.1667, 0.2491], ["H", 0.3333, 0.5, 0.2491], ["H", 0.5, 0.8333, 0.2491], ["H", 0.6667, 0.6667, 0.2491], ["H", 0.6667, 0.1667, 0.2491], ["H", 0.8333, 0.5, 0.2491], ["H", 0.0, 0.8333, 0.2491], ["H", 1.0, 0.3333, 0.2491], ["O", 0.0965, 0.9946, 0.7262], ["Mg", 0.9957, 0.8436, 0.6987], ["Mg", 0.4326, 0.4546, 0.8911], ["O", 0.316, 0.1432, 0.9651], ["Mg", 0.6447, 0.648, 0.9459], ["Mg", 0.2639, 0.0643, 0.7902], ["Mg", 0.4023, 0.5734, 0.8229], ["N", 0.9719, 0.4024, 0.7182], ["N", 0.6194, 0.5036, 0.7575], ["O", 0.6421, 0.8955, 0.7146], ["N", 0.0153, 0.9995, 0.9601], ["O", 0.1759, 0.8667, 0.9618], ["Mg", 0.341, 0.0154, 0.6325], ["O", 0.8118, 0.91, 0.7758], ["O", 0.3792, 0.7319, 0.6931], ["O", 0.3479, 0.6756, 0.618], ["Mg", 0.5256, 0.3511, 0.6316], ["O", 0.3457, 0.2437, 0.7195], ["Mg", 0.3306, 0.8306, 0.8368], ["O", 0.1212, 0.4121, 0.7653], ["O", 0.41, 0.45, 0.7926], ["Mg", 0.9711, 0.8912, 0.7584], ["Mg", 0.0592, 0.5572, 0.7758], ["Mg", 0.3398, 0.5044, 0.6326], ["O", 0.6853, 0.2435, 0.7389], ["N", 0.223, 0.325, 0.8775], ["Mg", 0.6534, 0.1489, 0.6462], ["Mg", 0.6451, 0.8759, 0.7545], ["Mg", 0.6183, 0.7743, 0.8654], ["Si", 0.1881, 0.1602, 0.7334], ["O", 0.004, 0.6165, 0.8108], ["N", 0.9896, 0.4904, 0.6165], ["O", 0.3312, 0.0245, 0.8674], ["O", 0.4824, 0.8523, 0.8609], ["O", 0.2046, 0.0443, 0.9191], ["O", 0.4644, 0.6942, 0.7578], ["Mg", 0.5079, 0.1686, 0.7178], ["O", 0.094, 0.2327, 0.725], ["O", 0.0059, 0.5117, 0.9611], ["Si", 0.7735, 0.83, 0.8062], ["O", 0.8389, 0.4588, 0.6608], ["O", 0.5076, 0.5112, 0.617], ["Mg", 0.941, 0.5254, 0.8473], ["Mg", 0.2037, 0.3233, 0.7888], ["O", 0.2073, 0.3973, 0.8265], ["N", 0.8601, 0.839, 0.6662], ["O", 0.5103, 0.9243, 0.774], ["O", 0.3419, 0.6901, 0.959], ["O", 0.5965, 0.6051, 0.7114], ["Mg", 0.2518, 0.7966, 0.7197], ["Si", 0.8465, 0.4948, 0.6266], ["O", 0.8413, 0.1632, 0.6259], ["O", 0.9625, 0.1873, 0.8474], ["Mg", 0.8457, 0.9821, 0.6401], ["Mg", 0.7278, 0.7948, 0.6979], ["Mg", 0.3849, 0.0836, 0.9055], ["O", 0.4847, 0.4789, 0.9634], ["Si", 0.6201, 0.4731, 0.8447], ["Si", 0.5719, 0.9741, 0.8853], ["O", 0.7574, 0.4852, 0.8608], ["Si", 0.1855, 0.9927, 0.8524], ["O", 0.8657, 0.4669, 0.7629], ["Si", 0.3778, 0.7515, 0.7748], ["Mg", 0.8742, 0.2474, 0.8885], ["Mg", 0.5183, 0.8086, 0.9306], ["Mg", 0.5051, 0.1373, 0.8456], ["N", 0.1735, 0.8374, 0.623], ["Mg", 0.4833, 0.3098, 0.9486], ["O", 0.4708, 0.9587, 0.9118], ["O", 0.6201, 0.6889, 0.8004], ["N", 0.1512, 0.5195, 0.6648], ["O", 0.5098, 0.0174, 0.6182], ["Mg", 0.7602, 0.1086, 0.8343], ["O", 0.6495, 0.3223, 0.9634], ["O", 0.4995, 0.3024, 0.9084], ["N", 0.837, 0.6391, 0.6189], ["O", 0.7498, 0.9221, 0.8305], ["Si", 0.0285, 0.7767, 0.8112], ["O", 0.0304, 0.4284, 0.863], ["O", 0.6539, 0.4729, 0.8103], ["Mg", 0.9757, 0.0159, 0.8396], ["O", 0.1417, 0.8315, 0.8387], ["O", 0.8422, 0.3723, 0.9133], ["O", 0.6765, 0.8321, 0.6195], ["O", 0.6943, 0.3487, 0.6166], ["O", 0.1732, 0.3195, 0.6182], ["O", 0.2386, 0.723, 0.7583], ["O", 0.4076, 0.0001, 0.815], ["Mg", 0.1061, 0.137, 0.8995], ["Si", 0.579, 0.5317, 0.7887], ["Mg", 0.0057, 0.5453, 0.688], ["O", 0.5806, 0.953, 0.6661], ["O", 0.1646, 0.3673, 0.9603], ["O", 0.8343, 0.1621, 0.9631], ["Mg", 0.9933, 0.8237, 0.637], ["O", 0.5003, 0.3078, 0.8483], ["O", 0.3858, 0.5078, 0.6715], ["O", 0.1967, 0.1691, 0.7671], ["N", 0.663, 0.1384, 0.87], ["O", 0.4373, 0.9651, 0.7125], ["O", 0.8437, 0.7492, 0.7296], ["O", 0.2051, 0.2012, 0.6632], ["Mg", 0.02, 0.351, 0.6385], ["Si", 0.7127, 0.5839, 0.7288], ["Mg", 0.82, 0.4651, 0.946], ["O", 0.8032, 0.6302, 0.9587], ["O", 0.2572, 0.4933, 0.7178], ["Mg", 0.3809, 0.3309, 0.6829], ["O", 0.6705, 0.1676, 0.8038], ["Si", 0.2865, 0.5596, 0.6855], ["O", 0.4647, 0.1492, 0.7721], ["Si", 0.5193, 0.0619, 0.7899], ["Mg", 0.3142, 0.2876, 0.8435], ["N", 0.7638, 0.4789, 0.711], ["O", 0.67, 0.8346, 0.9583], ["Si", 0.0976, 0.3793, 0.732], ["Mg", 0.1694, 0.6584, 0.634], ["O", 0.038, 0.0388, 0.6197], ["O", 0.6648, 0.9056, 0.8978], ["N", 0.5689, 0.236, 0.675], ["Si", 0.1662, 0.0112, 0.9513], ["Si", 0.1106, 0.3406, 0.8553], ["Si", 0.8272, 0.3898, 0.7327], ["N", 0.5416, 0.5666, 0.8541], ["Mg", 0.8549, 0.0213, 0.9423], ["Mg", 0.6775, 0.3325, 0.8912], ["Mg", 0.4434, 0.5309, 0.7383], ["Mg", 0.6899, 0.6636, 0.6402], ["Si", 0.5176, 0.8954, 0.6967], ["O", 0.1027, 0.8638, 0.7829], ["O", 0.9567, 0.1697, 0.9133], ["Si", 0.6875, 0.4076, 0.679], ["O", 0.0945, 0.7428, 0.6962], ["O", 0.0598, 0.9801, 0.872], ["N", 0.1951, 0.0997, 0.8264], ["Si", 0.1902, 0.1813, 0.6306], ["N", 0.8974, 0.8048, 0.819], ["O", 0.6144, 0.4852, 0.6634], ["O", 0.3448, 0.7057, 0.8073], ["Mg", 0.5144, 0.8488, 0.6311], ["Mg", 0.9802, 0.3177, 0.9424], ["Mg", 0.3409, 0.5135, 0.9469], ["O", 0.4869, 0.6133, 0.9178], ["Mg", 0.1678, 0.6913, 0.9523], ["Mg", 0.6672, 0.339, 0.776], ["N", 0.3358, 0.1853, 0.6181]]}, "structure_after_r2scan": {"lattice_angstrom": [[9.567, 5.524, 0.0], [-9.567, 5.524, 0.0], [0.0, 0.0, 48.377]], "sites_fractional": [["Ga", 0.0011, 0.4994, 0.5781], ["Ga", 0.1668, 0.8321, 0.5841], ["Ga", 0.0095, 0.0065, 0.5806], ["Ga", 0.1683, 0.3333, 0.5768], ["Ga", 0.3358, 0.6683, 0.5787], ["Ga", 0.3371, 0.1673, 0.579], ["Ga", 0.5036, 0.5013, 0.5798], ["Ga", 0.671, 0.8316, 0.5806], ["Ga", 0.5031, 0.003, 0.5794], ["Ga", 0.672, 0.3355, 0.5775], ["Ga", 0.8353, 0.6638, 0.5804], ["Ga", 0.8356, 0.1673, 0.5847], ["N", 0.1693, 0.669, 0.5665], ["N", 0.3343, 0.9982, 0.5669], ["N", 0.1702, 0.1677, 0.5656], ["N", 0.3359, 0.5008, 0.5662], ["N", 0.5057, 0.8359, 0.5671], ["N", 0.504, 0.3347, 0.5661], ["N", 0.6697, 0.6674, 0.5665], ["N", 0.8388, 0.0035, 0.5693], ["N", 0.6735, 0.1674, 0.5676], ["N", 0.8357, 0.5008, 0.5645], ["N", 0.0025, 0.8368, 0.5681], ["N", 0.9982, 0.3278, 0.5668], ["Ga", 0.167, 0.668, 0.5266], ["Ga", 0.3326, 0.9987, 0.5268], ["Ga", 0.1668, 0.166, 0.5256], ["Ga", 0.3342, 0.5006, 0.5259], ["Ga", 0.501, 0.8338, 0.5265], ["Ga", 0.5004, 0.3337, 0.5261], ["Ga", 0.6675, 0.6668, 0.5265], ["Ga", 0.8344, 0.0013, 0.5275], ["Ga", 0.6683, 0.1666, 0.5267], ["Ga", 0.8336, 0.5007, 0.5254], ["Ga", 0.0009, 0.8337, 0.5273], ["Ga", 0.9984, 0.3318, 0.5264], ["N", 0.0, 0.5, 0.5131], ["N", 0.1667, 0.8333, 0.5131], ["N", 0.0, 0.0, 0.5131], ["N", 0.1667, 0.3333, 0.5131], ["N", 0.3333, 0.6667, 0.5131], ["N", 0.3333, 0.1667, 0.5131], ["N", 0.5, 0.5, 0.5131], ["N", 0.6667, 0.8333, 0.5131], ["N", 0.5, 0.0, 0.5131], ["N", 0.6667, 0.3333, 0.5131], ["N", 0.8333, 0.6667, 0.5131], ["N", 0.8333, 0.1667, 0.5131], ["Ga", 0.0, 0.5, 0.4726], ["Ga", 0.1667, 0.8333, 0.4726], ["Ga", 0.0, 0.0, 0.4726], ["Ga", 0.1667, 0.3333, 0.4726], ["Ga", 0.3333, 0.6667, 0.4726], ["Ga", 0.3333, 0.1667, 0.4726], ["Ga", 0.5, 0.5, 0.4726], ["Ga", 0.6667, 0.8333, 0.4726], ["Ga", 0.5, 0.0, 0.4726], ["Ga", 0.6667, 0.3333, 0.4726], ["Ga", 0.8333, 0.6667, 0.4726], ["Ga", 0.8333, 0.1667, 0.4726], ["N", 0.1667, 0.6667, 0.4594], ["N", 0.3333, 1.0, 0.4594], ["N", 0.1667, 0.1667, 0.4594], ["N", 0.3333, 0.5, 0.4594], ["N", 0.5, 0.8333, 0.4594], ["N", 0.5, 0.3333, 0.4594], ["N", 0.6667, 0.6667, 0.4594], ["N", 0.8333, 1.0, 0.4594], ["N", 0.6667, 0.1667, 0.4594], ["N", 0.8333, 0.5, 0.4594], ["N", 0.0, 0.8333, 0.4594], ["N", 1.0, 0.3333, 0.4594], ["Ga", 0.1667, 0.6667, 0.4189], ["Ga", 0.3333, 1.0, 0.4189], ["Ga", 0.1667, 0.1667, 0.4189], ["Ga", 0.3333, 0.5, 0.4189], ["Ga", 0.5, 0.8333, 0.4189], ["Ga", 0.5, 0.3333, 0.4189], ["Ga", 0.6667, 0.6667, 0.4189], ["Ga", 0.8333, 1.0, 0.4189], ["Ga", 0.6667, 0.1667, 0.4189], ["Ga", 0.8333, 0.5, 0.4189], ["Ga", 0.0, 0.8333, 0.4189], ["Ga", 1.0, 0.3333, 0.4189], ["N", 0.0, 0.5, 0.4057], ["N", 0.1667, 0.8333, 0.4057], ["N", 0.0, 0.0, 0.4057], ["N", 0.1667, 0.3333, 0.4057], ["N", 0.3333, 0.6667, 0.4057], ["N", 0.3333, 0.1667, 0.4057], ["N", 0.5, 0.5, 0.4057], ["N", 0.6667, 0.8333, 0.4057], ["N", 0.5, 0.0, 0.4057], ["N", 0.6667, 0.3333, 0.4057], ["N", 0.8333, 0.6667, 0.4057], ["N", 0.8333, 0.1667, 0.4057], ["Ga", 0.0, 0.5, 0.3652], ["Ga", 0.1667, 0.8333, 0.3652], ["Ga", 0.0, 0.0, 0.3652], ["Ga", 0.1667, 0.3333, 0.3652], ["Ga", 0.3333, 0.6667, 0.3652], ["Ga", 0.3333, 0.1667, 0.3652], ["Ga", 0.5, 0.5, 0.3652], ["Ga", 0.6667, 0.8333, 0.3652], ["Ga", 0.5, 0.0, 0.3652], ["Ga", 0.6667, 0.3333, 0.3652], ["Ga", 0.8333, 0.6667, 0.3652], ["Ga", 0.8333, 0.1667, 0.3652], ["N", 0.1667, 0.6667, 0.352], ["N", 0.3333, 1.0, 0.352], ["N", 0.1667, 0.1667, 0.352], ["N", 0.3333, 0.5, 0.352], ["N", 0.5, 0.8333, 0.352], ["N", 0.5, 0.3333, 0.352], ["N", 0.6667, 0.6667, 0.352], ["N", 0.8333, 1.0, 0.352], ["N", 0.6667, 0.1667, 0.352], ["N", 0.8333, 0.5, 0.352], ["N", 0.0, 0.8333, 0.352], ["N", 1.0, 0.3333, 0.352], ["H", 0.3333, 1.0, 0.3309], ["H", 0.1667, 0.1667, 0.3309], ["H", 0.3333, 0.5, 0.3309], ["H", 0.5, 0.8333, 0.3309], ["H", 0.6667, 0.6667, 0.3309], ["H", 0.6667, 0.1667, 0.3309], ["H", 0.8333, 0.5, 0.3309], ["H", 0.0, 0.8333, 0.3309], ["H", 1.0, 0.3333, 0.3309], ["Ga", 0.9971, 0.497, 0.9997], ["Ga", 0.1621, 0.8383, 0.0013], ["Ga", 0.9967, 0.9995, 0.9982], ["Ga", 0.161, 0.3329, 0.9975], ["Ga", 0.3352, 0.6696, 0.9988], ["Ga", 0.3276, 0.1669, 0.0029], ["Ga", 0.4967, 0.4956, 0.0015], ["Ga", 0.6693, 0.8352, 0.9973], ["Ga", 0.4999, 0.0025, 0.0071], ["Ga", 0.6635, 0.3313, 0.0005], ["Ga", 0.8295, 0.662, 0.9964], ["Ga", 0.8318, 0.1646, 0.9999], ["N", 0.1674, 0.6702, 0.0116], ["N", 0.3313, 0.9995, 0.0146], ["N", 0.1622, 0.1693, 0.0137], ["N", 0.3305, 0.5021, 0.0126], ["N", 0.5015, 0.8344, 0.0123], ["N", 0.4968, 0.3303, 0.0146], ["N", 0.6653, 0.6669, 0.012], ["N", 0.8304, 0.9967, 0.0132], ["N", 0.6664, 0.1669, 0.0144], ["N", 0.8321, 0.4994, 0.0129], ["N", 0.9932, 0.8287, 0.013], ["N", 0.9979, 0.3336, 0.0134], ["Ga", 0.1664, 0.6666, 0.053], ["Ga", 0.3317, 0.9999, 0.0551], ["Ga", 0.1646, 0.1674, 0.0535], ["Ga", 0.332, 0.4992, 0.053], ["Ga", 0.5009, 0.8313, 0.0538], ["Ga", 0.5001, 0.3334, 0.0543], ["Ga", 0.6678, 0.6674, 0.0526], ["Ga", 0.8333, 0.9992, 0.053], ["Ga", 0.6691, 0.1689, 0.0546], ["Ga", 0.8337, 0.5012, 0.053], ["Ga", 0.9974, 0.8323, 0.0531], ["Ga", 0.0004, 0.3335, 0.0533], ["N", 0.0, 0.5, 0.0669], ["N", 0.1667, 0.8333, 0.0669], ["N", 0.0, 0.0, 0.0669], ["N", 0.1667, 0.3333, 0.0669], ["N", 0.3333, 0.6667, 0.0669], ["N", 0.3333, 0.1667, 0.0669], ["N", 0.5, 0.5, 0.0669], ["N", 0.6667, 0.8333, 0.0669], ["N", 0.5, 0.0, 0.0669], ["N", 0.6667, 0.3333, 0.0669], ["N", 0.8333, 0.6667, 0.0669], ["N", 0.8333, 0.1667, 0.0669], ["Ga", 0.0, 0.5, 0.1074], ["Ga", 0.1667, 0.8333, 0.1074], ["Ga", 0.0, 0.0, 0.1074], ["Ga", 0.1667, 0.3333, 0.1074], ["Ga", 0.3333, 0.6667, 0.1074], ["Ga", 0.3333, 0.1667, 0.1074], ["Ga", 0.5, 0.5, 0.1074], ["Ga", 0.6667, 0.8333, 0.1074], ["Ga", 0.5, 0.0, 0.1074], ["Ga", 0.6667, 0.3333, 0.1074], ["Ga", 0.8333, 0.6667, 0.1074], ["Ga", 0.8333, 0.1667, 0.1074], ["N", 0.1667, 0.6667, 0.1206], ["N", 0.3333, 1.0, 0.1206], ["N", 0.1667, 0.1667, 0.1206], ["N", 0.3333, 0.5, 0.1206], ["N", 0.5, 0.8333, 0.1206], ["N", 0.5, 0.3333, 0.1206], ["N", 0.6667, 0.6667, 0.1206], ["N", 0.8333, 1.0, 0.1206], ["N", 0.6667, 0.1667, 0.1206], ["N", 0.8333, 0.5, 0.1206], ["N", 0.0, 0.8333, 0.1206], ["N", 1.0, 0.3333, 0.1206], ["Ga", 0.1667, 0.6667, 0.1611], ["Ga", 0.3333, 1.0, 0.1611], ["Ga", 0.1667, 0.1667, 0.1611], ["Ga", 0.3333, 0.5, 0.1611], ["Ga", 0.5, 0.8333, 0.1611], ["Ga", 0.5, 0.3333, 0.1611], ["Ga", 0.6667, 0.6667, 0.1611], ["Ga", 0.8333, 1.0, 0.1611], ["Ga", 0.6667, 0.1667, 0.1611], ["Ga", 0.8333, 0.5, 0.1611], ["Ga", 0.0, 0.8333, 0.1611], ["Ga", 1.0, 0.3333, 0.1611], ["N", 0.0, 0.5, 0.1743], ["N", 0.1667, 0.8333, 0.1743], ["N", 0.0, 0.0, 0.1743], ["N", 0.1667, 0.3333, 0.1743], ["N", 0.3333, 0.6667, 0.1743], ["N", 0.3333, 0.1667, 0.1743], ["N", 0.5, 0.5, 0.1743], ["N", 0.6667, 0.8333, 0.1743], ["N", 0.5, 0.0, 0.1743], ["N", 0.6667, 0.3333, 0.1743], ["N", 0.8333, 0.6667, 0.1743], ["N", 0.8333, 0.1667, 0.1743], ["Ga", 0.0, 0.5, 0.2147], ["Ga", 0.1667, 0.8333, 0.2147], ["Ga", 0.0, 0.0, 0.2147], ["Ga", 0.1667, 0.3333, 0.2147], ["Ga", 0.3333, 0.6667, 0.2147], ["Ga", 0.3333, 0.1667, 0.2147], ["Ga", 0.5, 0.5, 0.2147], ["Ga", 0.6667, 0.8333, 0.2147], ["Ga", 0.5, 0.0, 0.2147], ["Ga", 0.6667, 0.3333, 0.2147], ["Ga", 0.8333, 0.6667, 0.2147], ["Ga", 0.8333, 0.1667, 0.2147], ["N", 0.1667, 0.6667, 0.228], ["N", 0.3333, 1.0, 0.228], ["N", 0.1667, 0.1667, 0.228], ["N", 0.3333, 0.5, 0.228], ["N", 0.5, 0.8333, 0.228], ["N", 0.5, 0.3333, 0.228], ["N", 0.6667, 0.6667, 0.228], ["N", 0.8333, 1.0, 0.228], ["N", 0.6667, 0.1667, 0.228], ["N", 0.8333, 0.5, 0.228], ["N", 0.0, 0.8333, 0.228], ["N", 1.0, 0.3333, 0.228], ["H", 0.3333, 1.0, 0.2491], ["H", 0.1667, 0.1667, 0.2491], ["H", 0.3333, 0.5, 0.2491], ["H", 0.5, 0.8333, 0.2491], ["H", 0.6667, 0.6667, 0.2491], ["H", 0.6667, 0.1667, 0.2491], ["H", 0.8333, 0.5, 0.2491], ["H", 0.0, 0.8333, 0.2491], ["H", 1.0, 0.3333, 0.2491], ["O", 0.0943, 0.986, 0.7253], ["Mg", 0.9741, 0.8315, 0.699], ["Mg", 0.4216, 0.4507, 0.8904], ["O", 0.3132, 0.1404, 0.9651], ["Mg", 0.6406, 0.6427, 0.9456], ["Mg", 0.2575, 0.0568, 0.7896], ["Mg", 0.395, 0.5634, 0.8217], ["N", 0.971, 0.3949, 0.7168], ["N", 0.6239, 0.4919, 0.7592], ["O", 0.6216, 0.8761, 0.7145], ["N", 0.0127, 0.9963, 0.9604], ["O", 0.1745, 0.8639, 0.9619], ["Mg", 0.3372, 0.0065, 0.6318], ["O", 0.8049, 0.9012, 0.7758], ["O", 0.3513, 0.734, 0.697], ["O", 0.3409, 0.6668, 0.6172], ["Mg", 0.5124, 0.3359, 0.6347], ["O", 0.3439, 0.2465, 0.7187], ["Mg", 0.3208, 0.8183, 0.836], ["O", 0.128, 0.4074, 0.7629], ["O", 0.4055, 0.4434, 0.7903], ["Mg", 0.9627, 0.8834, 0.7577], ["Mg", 0.0592, 0.5499, 0.7751], ["Mg", 0.3319, 0.4964, 0.6347], ["O", 0.6835, 0.2334, 0.7383], ["N", 0.214, 0.3175, 0.8773], ["Mg", 0.6488, 0.1351, 0.6466], ["Mg", 0.6384, 0.8659, 0.7542], ["Mg", 0.6117, 0.7669, 0.864], ["Si", 0.1856, 0.1537, 0.7319], ["O", 0.9978, 0.6082, 0.8101], ["N", 0.9829, 0.4851, 0.6162], ["O", 0.3221, 0.0154, 0.8673], ["O", 0.4716, 0.8414, 0.8607], ["O", 0.1999, 0.0395, 0.9191], ["O", 0.4574, 0.6843, 0.7578], ["Mg", 0.5093, 0.1709, 0.7162], ["O", 0.0858, 0.2198, 0.7232], ["O", 0.0032, 0.5102, 0.961], ["Si", 0.7671, 0.8202, 0.8061], ["O", 0.8401, 0.4664, 0.6606], ["O", 0.4987, 0.4998, 0.6178], ["Mg", 0.9318, 0.5172, 0.8465], ["Mg", 0.1956, 0.3108, 0.7884], ["O", 0.1997, 0.387, 0.8258], ["N", 0.8435, 0.8273, 0.6665], ["O", 0.5035, 0.9155, 0.7738], ["O", 0.3391, 0.6862, 0.9593], ["O", 0.5699, 0.5677, 0.713], ["Mg", 0.2377, 0.8051, 0.7206], ["Si", 0.8408, 0.4918, 0.6264], ["O", 0.8364, 0.1577, 0.6261], ["O", 0.9544, 0.1788, 0.8474], ["Mg", 0.8407, 0.9757, 0.6404], ["Mg", 0.6915, 0.7625, 0.6965], ["Mg", 0.3794, 0.0762, 0.9052], ["O", 0.4814, 0.474, 0.9637], ["Si", 0.6108, 0.4615, 0.8457], ["Si", 0.5628, 0.9631, 0.8849], ["O", 0.749, 0.4743, 0.8616], ["Si", 0.1776, 0.983, 0.8518], ["O", 0.8663, 0.4524, 0.7627], ["Si", 0.3713, 0.7441, 0.7741], ["Mg", 0.8667, 0.2343, 0.8881], ["Mg", 0.5141, 0.8021, 0.9302], ["Mg", 0.4957, 0.1267, 0.8455], ["N", 0.166, 0.8302, 0.6232], ["Mg", 0.4813, 0.305, 0.9485], ["O", 0.4632, 0.9488, 0.9117], ["O", 0.6149, 0.6777, 0.8004], ["N", 0.1521, 0.5157, 0.6641], ["O", 0.5059, 0.0076, 0.618], ["Mg", 0.7524, 0.0995, 0.8339], ["O", 0.6475, 0.3185, 0.9636], ["O", 0.4963, 0.2925, 0.9088], ["N", 0.8312, 0.6364, 0.6188], ["O", 0.7409, 0.9114, 0.8304], ["Si", 0.0216, 0.7681, 0.8105], ["O", 0.0235, 0.4219, 0.8622], ["O", 0.6454, 0.4598, 0.8117], ["Mg", 0.9688, 0.0073, 0.8391], ["O", 0.1352, 0.8233, 0.8378], ["O", 0.8389, 0.3618, 0.9135], ["O", 0.6719, 0.8278, 0.6193], ["O", 0.688, 0.3484, 0.6167], ["O", 0.1686, 0.3203, 0.6162], ["O", 0.2327, 0.7186, 0.7579], ["O", 0.4018, 0.99, 0.8149], ["Mg", 0.0988, 0.1282, 0.899], ["Si", 0.5772, 0.5207, 0.7895], ["Mg", 0.0054, 0.5433, 0.6876], ["O", 0.5593, 0.9376, 0.6667], ["O", 0.1594, 0.3629, 0.9603], ["O", 0.8312, 0.1572, 0.9633], ["Mg", 0.9856, 0.8129, 0.6386], ["O", 0.4905, 0.2968, 0.8493], ["O", 0.421, 0.5732, 0.6704], ["O", 0.192, 0.1616, 0.7658], ["N", 0.6544, 0.1279, 0.87], ["O", 0.4305, 0.9694, 0.7135], ["O", 0.8212, 0.7371, 0.7291], ["O", 0.2563, 0.2718, 0.66], ["Mg", 0.0152, 0.3473, 0.6382], ["Si", 0.7018, 0.5669, 0.7295], ["Mg", 0.8169, 0.4598, 0.9456], ["O", 0.7988, 0.6249, 0.9588], ["O", 0.2593, 0.4779, 0.7148], ["Mg", 0.4143, 0.3956, 0.6874], ["O", 0.6654, 0.158, 0.8033], ["Si", 0.2886, 0.5725, 0.6854], ["O", 0.4597, 0.1427, 0.7723], ["Si", 0.5128, 0.0532, 0.7897], ["Mg", 0.3046, 0.2761, 0.8439], ["N", 0.7601, 0.4698, 0.7113], ["O", 0.6665, 0.8294, 0.9584], ["Si", 0.0978, 0.3707, 0.7297], ["Mg", 0.1647, 0.6517, 0.6331], ["O", 0.0426, 0.0479, 0.6225], ["O", 0.656, 0.8946, 0.8971], ["N", 0.5801, 0.2304, 0.6741], ["Si", 0.1633, 0.0079, 0.9512], ["Si", 0.103, 0.333, 0.8548], ["Si", 0.8263, 0.3792, 0.7322], ["N", 0.5327, 0.5567, 0.8539], ["Mg", 0.8517, 0.0157, 0.9426], ["Mg", 0.6722, 0.3204, 0.8914], ["Mg", 0.4271, 0.5073, 0.7436], ["Mg", 0.6776, 0.6538, 0.6394], ["Si", 0.5006, 0.8896, 0.6979], ["O", 0.0944, 0.8561, 0.7821], ["O", 0.9496, 0.1596, 0.9133], ["Si", 0.689, 0.4014, 0.679], ["O", 0.0808, 0.7384, 0.696], ["O", 0.0524, 0.97, 0.8717], ["N", 0.187, 0.0911, 0.8259], ["Si", 0.1997, 0.1952, 0.6306], ["N", 0.8912, 0.796, 0.8191], ["O", 0.6071, 0.4772, 0.6652], ["O", 0.3358, 0.6947, 0.8064], ["Mg", 0.5058, 0.8352, 0.6317], ["Mg", 0.9738, 0.3105, 0.9415], ["Mg", 0.3367, 0.508, 0.9473], ["O", 0.4799, 0.6056, 0.9181], ["Mg", 0.1661, 0.6887, 0.9522], ["Mg", 0.6654, 0.3271, 0.7755], ["N", 0.3315, 0.1758, 0.6177]]}, "definitions": "The barrier for holes is the channel's valence edge less the insulator's, and that for electrons is the insulator's conduction edge less the channel's. By our own rule, the glass's valence edge passes over one filled level for every 20 anions, which in oxides usually puts it 0.2 to 0.7 eV under the highest, and with nitrogen can put it further. Its conduction edge passes over up to as many empty levels that are spread over fewer than ten atoms.", "run_times": ["r²SCAN and HSE06 on the channel's crystal (4 atoms): 11 s on 16 vCPUs (Intel Xeon).", "melt, quench and vibrations of the glass with PET-MAD, 6 runs (131 atoms): 1,173 to 3,138 s each on 4 vCPUs (AMD EPYC, Intel Xeon).", "r²SCAN relaxation of the glass in the DFT code, 6 runs (131 atoms): 105 to 505 s each on 16 vCPUs (AMD EPYC, Intel Xeon).", "levels of the glass in the DFT code, once with HSE06 and twice with dielectric-dependent PBE0, 6 runs (131 atoms): 278 to 562 s each on 16 vCPUs (AMD EPYC, Intel Xeon).", "melt and quench of the insulator on the channel with PET-MAD, 10 runs (314 atoms): 866 to 1,285 s each on 16 vCPUs (AMD EPYC, Intel Xeon).", "r²SCAN relaxation of the stack in the DFT code, 10 runs (404 atoms): 358 to 999 s each on 16 vCPUs (AMD EPYC, Intel Xeon)."]}